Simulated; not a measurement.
{"formula": "Yb2CuGe4O12", "space_group": "P-1", "property": "altermagnetism and spin splitting", "method": {"name": "r²SCAN+U (U = 3 eV on Cu)", "program": "dft", "known_error": "Its classing of a given order agreed with a second analysis for all 137 antiferromagnets in our tests, so it is as sure as the calculated order and structure."}, "notes": ["The values leave out spin–orbit coupling.", "The remaining notes are on the crystal's structure and ground state.", "r²SCAN binds trivalent Yb too weakly, by about 0.6 eV for each Yb atom beyond its usual error, and divalent YbCl₂ by 0.4, in our tests against measurement. It also puts Yb's filled 4f levels too high, which narrows the gap of a compound of divalent Yb or closes it.", "Beside the open 4f shell of trivalent Ce, Eu or Yb, the gap in r²SCAN+U usually opens at the 4f levels, and was 4 to 8 times too narrow in our tests on five oxides.", "With spin–orbit coupling a gap in r²SCAN+U is usually too narrow, so it needn't be nearer the real one than the gap without.", "r²SCAN+U can choose the wrong magnetic order, or give one to a crystal that really has none."], "caution": "The crystal's structure or ground state is in some doubt; see the notes after the results.", "values": {"is_altermagnet": false, "largest_spin_moment_within_a_sphere_μB": 0.95}, "structure": {"cell": {"a": 4.919, "b": 7.117, "c": 7.875, "alpha": 66.57, "beta": 87.01, "gamma": 77.33}, "sites": [["Yb", "2i", 0.0442, 0.7708, 0.4497], ["Cu", "1a", 0, 0, 0], ["Ge", "2i", 0.4165, 0.3817, 0.7938], ["Ge", "2i", 0.4579, 0.1658, 0.224], ["O", "2i", 0.2504, 0.0106, 0.7966], ["O", "2i", 0.2103, 0.4252, 0.6053], ["O", "2i", 0.2557, 0.7754, 0.1948], ["O", "2i", 0.2638, 0.3012, 0.0107], ["O", "2i", 0.2232, 0.066, 0.3905], ["O", "2i", 0.4136, 0.6558, 0.7133]], "relaxed_in": "r²SCAN+U (U = 3 eV on Cu)", "starting_structure": "a calculated one from the Materials Project"}, "ground_state": {"method": "r²SCAN+U", "program": "dft", "energy_above_hull_meV_per_atom": 41, "magnetic_order": "antiferromagnetic"}, "notes_on_the_results": {"notes": ["In the calculated order, Cu spins are parallel out to 7.71 Å, and opposed in all of the Cu–Cu pairs at 7.88 Å and in all at 8.25 Å. In the calculated order, Yb spins are opposed in all of the Yb–Yb pairs at 3.59 Å and in all at 3.73 Å. The real crystal's pattern can be another.", "It isn't an altermagnet, since a translation takes one spin's atoms to the other's, which makes the two spins' bands the same at every k-point. None of the orders that were searched is one.", "The remaining notes are on the crystal's structure and ground state.", "Relaxing the crystal in its magnetic order failed or led to another order, so its structure is not its own minimum.", "The ground state's band edges weren't searched for again with spin–orbit coupling, so its gap with that may be too wide."]}}